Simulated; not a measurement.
{"formula": "PaRuZn2", "space_group": "P2_1/m", "property": "optical response and colour of a metal", "method": {"name": "r²SCAN", "program": "dft", "known_error": "In our tests on 21 metals, its reflectance near 633 nm missed the measured one by 4 percentage points in the median, but by 19 to 28 in copper, TiN and AuAl₂, and in an earlier test by 38 in VN."}, "notes": ["The spectrum is that of independent particles, without local fields or spin–orbit coupling. The free electrons' damping isn't calculated, but taken as 0.1 eV. The transitions between bands are smeared by 0.1 eV, and their lifetimes, which would smooth peaks and dips, are left out.", "A reflectance is a flat surface's at normal incidence, and the colour is that of its mirror reflection in daylight. They and ε are means over polarisations. The film is free-standing and has that mean ε, and the sunlight is AM1.5G. The sphere is far smaller than the wavelength, and a value for a range is a mean over photon energy.", "Correlation, which makes the electrons of a narrow f band heavier, is left out, so the real plasma energies are probably lower. r²SCAN misplaces the f levels of Pa, so the transitions from or to them are unreliable.", "The lowest plasmon is taken as the first energy at which ε₁ rises through zero with an ε₂ under 2, or under 5 if that zero is sharp. The strongest peak of energy loss can lie far higher. Over 8 eV ε₁ often grazes zero, so the plasmon can be many eV wide, and another zero could have counted. Its energy hasn't been tested against measurement.", "The remaining notes are on the crystal's structure and ground state.", "Few compounds of Pa have been made, so a missing competing phase is likelier than usual.", "DFT can miss strong correlation in the 5f bands of protactinium, so the real states at the Fermi level may be quite different."], "values": {"unscreened_plasma_energy_of_free_electrons_eV": 2.6, "least_unscreened_plasma_energy_over_polarisations_eV": 2.13, "polarisation_of_plasmon_and_onset": "in the direction in which the crystal conducts best", "lowest_plasmon_eV": 14.66, "interband_onset_eV": null, "reflectance_percent": {"450 nm": 51, "550 nm": 53, "633 nm": 57, "650 nm": 58}, "permittivity_at_633_nm": {"ε1": 4.1, "ε2": 28}, "interband_ε2": {"0.5 eV": 28, "0.75 eV": 26, "1 eV": 35, "1.25 eV": 30, "1.5 eV": 31, "2 eV": 27, "3 eV": 18, "5 eV": 11}, "colour_CIELAB": {"L*": 78, "a*": 2, "b*": 3, "C*": 3}, "sunlight_absorbed_by_an_opaque_piece_percent": 45, "daylight_through_a_10_nm_film_percent": 19, "width_of_hyperbolic_range_eV": 0.0, "absorption_of_a_small_sphere_in_water_um2_per_um3": {"400 to 700 nm": 12, "700 to 1350 nm": 3.3}, "mean_interband_ε2_from_800_to_2500_nm": 30}, "structure": {"cell": {"a": 4.638, "b": 6.508, "c": 4.908, "beta": 107.75}, "sites": [["Pa", "2e", 0.0373, 0.25, 0.1464], ["Ru", "2e", 0.8952, 0.25, 0.6423], ["Zn", "4f", 0.4154, 0.0522, 0.7252]], "relaxed_in": "r²SCAN", "starting_structure": "a calculated one from the Open Quantum Materials Database"}, "ground_state": {"method": "r²SCAN", "program": "dft", "energy_above_hull_meV_per_atom": 0, "magnetic_order": "none"}, "notes_on_the_results": {"notes": ["The free electrons' plasma energy is 2.60 eV (3.1 along b, 2.5 at 15° from c and 2.1 at 33° from a). The plasmon is given for light polarised in the direction in which the crystal conducts best. That polarisation's ε₁ first rises through zero at 0.43 eV, but with an ε₂ of 30 that is too damped to count as a plasmon. The lowest zero that is sharp, or has little loss, is the plasmon at 14.66 eV.", "Up to 8 eV, the mean ε₂ of the transitions between bands has a local peak of 35 at 1.0 eV. For light polarised in the direction in which the crystal conducts best, the ε₂ of the transitions between bands is already over 1 at 0.3 eV, the lowest energy that is looked at, so no onset is given. A clear window, in which it stays under 1 just above the plasmon, is looked for only where the plasmon lies under 5 eV.", "At 633 nm, by axis, ε is −2.5 + 21i along b, 4.1 + 34i at 27° from c and 11 + 28i at 44° from a. Depending on the polarisation, the reflectance runs from 55 to 60%, a contrast of 6 points by the unrounded values.", "The absorption of a small sphere of it in water has no strong, clear peak between 0.5 and 5 eV, but rises to 47 μm² per μm³ by 5 eV. The sphere's plasmon needs ε₁ near −3.5 and a small ε₂.", "From 1.73 eV to 2.14 eV, ε₁ is negative for one polarisation and positive for another, and that is the widest of several such stretches. But to count as hyperbolic it has to be larger in size than ε₂ in both, and no such range is 0.05 eV wide. Within that stretch it comes nearest at 2.00 eV, where ε is −2.4 + 20i along b and 9.6 + 28i at 50° from a."]}, "run_times": {"this_property": ["r²SCAN single point with independent-particle optics (8 atoms, 450 k-points, 130 bands, k·p interpolation between the k-points): 4.6 min on 4 vCPUs (Intel Xeon)."]}}